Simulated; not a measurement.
{"formula": "Sr8Fe2Ru2O13", "space_group": "C2/m", "property": "refractive index and optical absorption", "method": {"name": "r²SCAN+U by independent particles, moved to HSE06's gap, without excitons, local fields, phonons or spin–orbit coupling", "program": "dft", "known_error": "We have no test on magnets, and in our tests on 54 other crystals with direct gaps over 1.2 eV, it missed the refractive index measured below the gap by 3% on average."}, "notes": ["The onsets share the error of HSE06's gap. In our tests on 44 magnetic insulators of 3d metals, HSE06 missed the measured gap, mostly an edge of absorption, by 0.7 eV on average, and was usually too wide.", "Coordinates of k are in the reciprocal axes of the conventional cell.", "The remaining notes are on the crystal's structure and ground state.", "r²SCAN+U can choose the wrong magnetic order, or give one to a crystal that really has none."], "caution": "Some of these results are doubtful; see the notes after them.", "values": {"refractive_index_at_long_wavelengths": 2.24, "electronic_permittivity": 5.03, "refractive_index_at_589_nm": 2.45, "refractive_index_at_589_nm_by_polarisation": {"along b": 2.2, "at 5° from a": 2.55, "nearly perpendicular to the ab plane": 2.59}, "birefringence_at_long_wavelengths": 0.248, "birefringence_at_589_nm": 0.391, "abbe_number": null, "onset_of_direct_absorption_at_1_per_μm_eV": 2.71, "onset_above_band_gap_eV": 0.58, "onset_of_direct_absorption_at_10_per_μm_eV": 2.85, "direct_absorption_at_589_nm_per_μm": 0, "efficiency_of_an_ideal_solar_cell_0.5_μm_thick_by_direct_absorption_percent": 8.9}, "structure": {"cell": {"a": 11.691, "b": 12.908, "c": 5.385, "beta": 114.85}, "sites": [["Sr", "8j", 0.1229, 0.347, 0.8687], ["Sr", "8j", 0.1262, 0.1456, 0.3725], ["Fe", "4i", 0.1243, 0, 0.8734], ["Ru", "4i", 0.3766, 0, 0.6308], ["O", "2a", 0, 0, 0], ["O", "2b", 0, 0.5, 0], ["O", "2c", 0, 0, 0.5], ["O", "4i", 0.2669, 0, 0.2491], ["O", "8j", 0.1235, 0.337, 0.3702], ["O", "8j", 0.1369, 0.1556, 0.8636]], "relaxed_in": "r²SCAN+U (U = 2.5 eV on Fe)", "starting_structure": "a calculated one from the Alexandria database"}, "ground_state": {"method": "r²SCAN+U", "program": "dft", "energy_above_hull_meV_per_atom": 73, "magnetic_order": "antiferromagnetic"}, "notes_on_the_results": {"notes": ["Every transition is moved up by 1.23 eV, which makes the least direct gap 2.17 eV, as in HSE06. The band gap in HSE06 is 2.13 eV, and without phonons nothing is absorbed between the two.", "The transition across r²SCAN+U's least direct gap, at a point near k = (0.33, 0, −0.2), is forbidden or nearly so: its Kane energy 2|p|²/m is under 0.01 eV. No transition at that point up to 3.0 eV higher has a mean Kane energy of 1 eV.", "Direct absorption that is under 1 per μm, but can still matter in a thick piece, begins at the least direct gap of 2.17 eV.", "Some polarisation reaches 1 per μm at 2.19 eV, but from 2.44 to 2.69 eV none does, and only at 2.84 eV do they all. The first polarisation lies along b and the last at 57° from c, 90° apart. In between, the strongest absorption falls back to 0.01 per μm, at 2.31 eV.", "Up to 9 eV, the mean ε₂, smoothed by 0.1 eV, has peaks of 3.2 at 2.9 eV, 9.4 at 3.4 eV, 4.3 at 5.2 eV and 4.1 at 8.5 eV.", "The mean index rises by 0.2683 from 656 to 486 nm, for an Abbe number of 5.4, which doesn't count, since the crystal absorbs at or near those wavelengths.", "Sunlight (AM1.5G) offers 12.0 mA/cm² above the band gap of 2.13 eV, of which a film 500 nm thick on a mirror, with no reflection at its front, absorbs 5.4. With only the radiative loss of a perfect absorber with that gap, a film's efficiency would be 8.9%. That is as uncertain as the absorption near the edge.", "The shift exceeds the gap that it corrects, so the strength of the absorption near the edge is uncertain. Where that absorption is strong, the index is uncertain too, even at long wavelengths. In a magnet one shift for all transitions is crude, and those within an ion's own shell, which colour many such crystals, are missing.", "A weaker band lies below the main absorption, and the onset at 1 per μm may be either's.", "HSE06 can hold up moments and open a false gap in a compound of a 4d or 5d metal that is really a metal, as many ruthenates and molybdates are.", "The remaining notes are on the crystal's structure and ground state.", "Against the structure on which the magnetic orders were first compared, the lowest one's relaxation strains the crystal by up to 2.1% and shifts atoms by up to 0.06 Å.", "The crystal has moments on Ru, which has no U, and in our tests on such compounds the gap in r²SCAN+U was typically a third of HSE06's.", "The ground state leaves out spin–orbit coupling, which is strong on Ru, and can change or remove the moments, and with them the order and any gap."]}, "run_times": {"this_property": ["HSE06 single point with band energies (25 atoms, 24 k-points, bands at 7 k-points, spin-polarised): 2.2 min on 16 vCPUs (AMD EPYC).", "r²SCAN+U single point with independent-particle optics (25 atoms, 105 k-points, 249 bands, k·p interpolation between the k-points, spin-polarised): 3.0 min on 16 vCPUs (AMD EPYC).", "r²SCAN+U single point with independent-particle optics (25 atoms, 105 k-points, 1 k-point for the optics, 93 empty bands, spin-polarised): 2.5 min on 16 vCPUs (AMD EPYC).", "Together these used 2.1 vCPU-hours."]}}